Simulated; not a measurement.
{"formula": "LiInTe2", "space_group": "I-42d", "property": "an insulator's quasiparticle gap, as photoemission measures it", "method": {"name": "a repeat of G₀W₀, starting from the crystal as relaxed in r²SCAN+rVV10", "program": "VASP 6.6.1", "settings": {"start": "r²SCAN"}, "as_run": ["G₀W₀ was repeated only on a coarser k-mesh and with the smaller bases, with no estimate of the repeat's own error. The corrections for finer meshes and for the largest basis are our DFT code's in both results, and are unchecked."], "by_quantity": ["band gap, least direct gap: G₀W₀ from r²SCAN"], "the_first_calculation_in_general": "One step of many-body perturbation theory corrects a starting functional's band edges for screened exchange and correlation. Excitons, phonons and spin–orbit coupling, which usually lower absorption edges, are left out. Started from r²SCAN it averaged 0.1 eV above 24 simple solids' measured gaps, and started from HSE06 0.3, scattering by 0.2. From r²SCAN, shallow filled d levels left gaps too narrow, by 1.4 eV in CuCl and 0.5 in ZnO, probably partly because our basis is incomplete. Our DFT code calculates the quasiparticle levels. Our own scripts extrapolate them in plane waves and k-points, interpolate the corrections onto the crystal's denser bands, and for heavy atoms may estimate spin–orbit coupling from its effect in r²SCAN."}, "notes": ["VASP repeated G₀W₀ from r²SCAN on the ground state's structure, with its own PAW files, on 4 k-points. VASP also repeated the runs that extrapolate the basis, up to a cutoff of 165 eV in the screening, on a coarse mesh. The corrections for finer meshes and higher cutoffs are our DFT code's."], "caution": "Some of these results are doubtful; see the notes after them.", "structure": {"cell": {"a": 6.441, "c": 12.598}, "sites": [["Li", "4a", 0, 0, 0], ["In", "4b", 0, 0, 0.5], ["Te", "8d", 0.2422, 0.25, 0.125]], "relaxed_in": "r²SCAN+rVV10", "starting_structure": "a calculated one from the Materials Project"}, "values": {"band_gap_by_G₀W₀_from_r²SCAN_in_eV": 2.75, "least_direct_gap_by_G₀W₀_from_r²SCAN_in_eV": 2.75, "excess_of_the_least_direct_gap_over_the_band_gap_by_G₀W₀_from_r²SCAN_in_eV": 0}, "notes_on_the_results": {"notes": ["Band gap by G₀W₀: 2.75 eV with VASP's runs in place of those of our DFT code, against 2.74 from our DFT code alone.", "G₀W₀ was repeated only on a coarser k-mesh and with the smaller bases, with no estimate of the repeat's own error. The corrections for finer meshes and for the largest basis are our DFT code's in both results, and are unchecked."]}, "run_times": {"this_calculation": ["VASP, G₀W₀@r²SCAN quasiparticle energies with their ground state, 3 runs (8 atoms, 4 k-points): from 7.7 min (672 bands, 100 eV screening cutoff) to 29 min (1,328 bands, 165 eV screening cutoff) on 16 vCPUs (AMD EPYC), summing to 44 min."]}}